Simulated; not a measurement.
{"formula": "Tl2TeSe4", "space_group": "C2/m", "property": "effective masses", "method": {"name": "r²SCAN+rVV10 without spin–orbit coupling or phonons, as the bare bands' conductivity masses, averaged over each edge's carriers at 300 K", "program": "The DFT code and BoltzTraP2 26.3.1"}, "notes": ["A carrier's mass is the harmonic mean over directions.", "The distance to the next band is the least at one k-point, among the states within 0.1 eV of the edge.", "Spin–orbit coupling on its heavy atoms can change the masses markedly.", "Coordinates of k are in the reciprocal axes of the conventional cell."], "caution": "Some of these results are doubtful; see the notes after them.", "structure": {"cell": {"a": 10.645, "b": 8.373, "c": 5.107, "beta": 116.37}, "sites": [["Tl", "4i", 0.3211, 0, 0.6681], ["Te", "2a", 0, 0, 0], ["Se", "8j", 0.0924, 0.2417, 0.7423]], "relaxed_in": "r²SCAN+rVV10", "starting_structure": "a calculated one, made by putting other elements into a structure from the Materials Project or the Crystallography Open Database and relaxing it with the learned potential PET-OMat"}, "values": {"electron_mass_mₑ": 0.23, "electron_masses_by_direction_mₑ": {"at 12° from the normal to the bc plane": 0.14, "at 12° from c": 0.3, "along b": 0.37}, "electron_density_of_states_mass_mₑ": 0.48, "effective_density_of_conduction_states_at_300_K_per_cm3": 8.3e+18, "conduction_bottom_at": "near k = (0, 0.49, 0.5)", "distance_to_the_next_conduction_band_eV": 1.15, "hole_mass_mₑ": 0.49, "hole_masses_by_direction_mₑ": {"at 2° from c": 0.21, "at 2° from the normal to the bc plane": 1.1, "along b": 1.8}, "hole_density_of_states_mass_mₑ": 1.7, "effective_density_of_valence_states_at_300_K_per_cm3": 5.7e+19, "valence_top_at": "near k = (0.11, 0.12, −0.28)", "distance_to_the_next_valence_band_eV": 0.49}, "ground_state": {"method": "r²SCAN+rVV10", "program": "dft", "energy_above_hull_meV_per_atom": 13, "magnetic_order": "none"}, "notes_on_the_results": {"notes": ["The gap of these bands, 0.45 eV, is well under HSE06's with spin–orbit coupling, 0.76, so a light band's mass is probably too light.", "The remaining notes are on the crystal's structure and ground state.", "Learned potentials relaxed some other structures of this formula and put them higher, and DFT didn't calculate them, so one may still be lower.", "In r²SCAN+rVV10, a gap as narrow as this crystal's is often half the real one, or less."], "on_the_method": {"known_error": "These bands' gap is far from HSE06's, which our tests don't cover, and a light band's mass can then be off by a factor of two or more."}}, "run_times": {"this_property": ["r²SCAN+rVV10 single point with band energies, 5 runs (7 atoms, 120 k-points): from 9 s (bands at 78 k-points) to 13 s (bands at 258 k-points) on 16 vCPUs, summing to 56 s.", "r²SCAN+rVV10 single point with band energies (7 atoms, 120 k-points, bands at 1 k-point): 16 s on 4 vCPUs (Intel Xeon).", "BoltzTraP2, band interpolation and Boltzmann transport (7 atoms, 4 bands, 582 irreducible k-points): 5 s on 4 vCPUs (AMD EPYC).", "Together these used 16 vCPU-minutes."]}}